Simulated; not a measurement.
{"formula": "Fe5O7", "space_group": "Cm", "property": "a calculation that gave no result", "of": {"calculation": "a core-hole calculation", "settings": {"element": "O", "functional": "hse06"}}, "method": {"name": "a core-hole calculation in HSE06, for the crystal as relaxed in r²SCAN+U (U = 2.5 eV on Fe)", "program": "dft"}, "notes": ["The remaining notes are on the crystal's structure and ground state.", "In our tests on oxides, the gap in r²SCAN with a U missed measured ones by 0.5 eV on average, and was about as often too wide as too narrow.", "r²SCAN+U can choose the wrong magnetic order, or give one to a crystal that really has none.", "With a U, an order of the d orbitals can distort a crystal far more than it really does."], "structure": {"cell": {"a": 9.618, "b": 2.882, "c": 8.766, "beta": 105.07}, "sites": [["Fe", "2a", 0, 0, 0], ["Fe", "2a", 0.1067, 0, 0.4027], ["Fe", "2a", 0.217, 0, 0.826], ["Fe", "2a", 0.4116, 0, 0.5965], ["Fe", "2a", 0.8072, 0, 0.222], ["O", "2a", 0.0619, 0, 0.6267], ["O", "2a", 0.1435, 0, 0.1956], ["O", "2a", 0.369, 0, 0.0423], ["O", "2a", 0.4572, 0, 0.3697], ["O", "2a", 0.6068, 0, 0.9084], ["O", "2a", 0.7631, 0, 0.4692], ["O", "2a", 0.844, 0, 0.7706]], "relaxed_in": "r²SCAN+U (U = 2.5 eV on Fe)", "starting_structure": "a calculated one from the Materials Project"}, "ground_state": {"method": "r²SCAN+U", "program": "dft", "energy_above_hull_meV_per_atom": 126, "magnetic_order": "ferrimagnetic"}, "notes_on_the_results": {"notes": ["The DFT code gave no binding energy, since with the hole the supercell's moments or occupations changed by more than it allows for a hole.", "The remaining notes are on the crystal's structure and ground state.", "The crystal's relaxation began in space group C2/m with 12 atoms in the primitive cell, and didn't keep that symmetry."]}, "run_times": {"this_calculation": ["HSE06 single point (12 atoms, 80 k-points, spin-polarised): 45 min on 16 vCPUs (AMD EPYC).", "PBEsol+U DFPT permittivity and Born charges with their ground state (12 atoms, 288 k-points, further k-points of its own for the field's response, spin-polarised): 97 s on 16 vCPUs (AMD EPYC).", "pydefect, image-charge correction: 1 s on 4 vCPUs (AMD EPYC).", "HSE06 ΔSCF core-level binding energy from a ground state and a core-hole run, with its final state rejected (60 atoms, 16 k-points, spin-polarised): 47 min on 32 vCPUs (AMD EPYC).", "Together these used 38 vCPU-hours."]}}